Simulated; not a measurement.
{"formula": "KInBrCl", "space_group": "P4mm", "property": "spin–orbit splittings at the band edges", "method": {"name": "r²SCAN with spin–orbit coupling", "program": "dft", "known_error": "In our tests on 11 semiconductors with no atom heavier than tellurium, r²SCAN's split-off energies were typically 5% under the measured ones (in Carrier and Wei, arXiv:cond-mat/0403409), while its gaps are usually too narrow, and its spin splittings have had only one test against measurement (Sakano et al., arXiv:1205.3005)."}, "notes": ["The bands, and so the gap, were made self-consistent with spin–orbit coupling, with no atom moved.", "Coordinates of k are in the reciprocal axes of the conventional cell.", "The remaining notes are on the crystal's structure and ground state.", "The gap of a halide in r²SCAN+rVV10 is typically 25 to 35% too narrow, by our tests."], "structure": {"cell": {"a": 4.517, "c": 6.487}, "sites": [["K", "1a", 0, 0, 0], ["In", "1b", 0.5, 0.5, 0.5147], ["Br", "1a", 0, 0, 0.4912], ["Cl", "1b", 0.5, 0.5, 0.0761]], "relaxed_in": "r²SCAN+rVV10", "starting_structure": "a calculated one from the Alexandria database"}, "values": {"r²SCAN_gap_without_the_coupling_eV": 1.75, "r²SCAN_gap_with_the_coupling_eV": 1.72, "valence_top_at": "near k = (0.49, 0, 0.5)", "conduction_bottom_at": "near k = (0.49, 0, 0.5)", "valence_spin_splitting_meV": 4, "valence_spin_splitting_coefficient_α_eV_Å": 0.31, "conduction_spin_splitting_meV": 14, "conduction_spin_splitting_coefficient_α_eV_Å": 0.47}, "ground_state": {"method": "r²SCAN+rVV10", "program": "dft", "energy_above_hull_meV_per_atom": 56, "magnetic_order": "none"}, "notes_on_the_results": {"notes": ["Without the coupling, neither edge is a threefold level that lies clear of the other bands, so no split-off energy is given.", "Spins at the valence edge: the band's two branches lie 4.4 meV apart. The edge lies 0.007 Å⁻¹ from R, where time reversal makes them meet, and 1.4 meV higher than the band there. Near R they part by 2αk, with a linear coefficient α of 0.31 eV Å along [1 0 0], 0.14 along [0 1 0], and next to nothing at right angles to both. The spins circle round the point at right angles to k, in Rashba's pattern. Their component along any one axis makes up at most 83% of their squared length, with each direction of k weighted by its splitting squared. The points that are equivalent to it, or nearly, have other axes, and over them all the share is 50%. Rashba's pattern makes up 87% of the spins' squared length, with the same weights.", "Spins at the conduction edge: the band's two branches lie 14 meV apart. The edge lies 0.014 Å⁻¹ from R, where time reversal makes them meet, and 2.9 meV lower than the band there. Near R they part by 2αk, with a linear coefficient α of 0.47 eV Å along [1 0 0] and next to nothing across it. The spins keep mostly to one axis, along [0 1 0]. Their component along it makes up 100% of their squared length, with each direction of k weighted by its splitting squared. The points that are equivalent to it, or nearly, have other axes, and over them all the share is 50%. Rashba's pattern makes up 44% of the spins' squared length, with the same weights."]}, "run_times": {"this_property": ["r²SCAN single point, 2 runs (4 atoms): 7 s (64 k-points) and 8 s (256 k-points) on 4 vCPUs (Intel Xeon).", "r²SCAN single point with band energies, 2 runs (4 atoms, 64 k-points): 6 s (bands at 12 k-points) and 13 s (bands at 66 k-points) on 4 vCPUs (Intel Xeon).", "r²SCAN+SOC single point with band energies (4 atoms, 64 k-points, with a search for the band edges over many further k-points): 21 s on 16 vCPUs (Intel Xeon).", "Together these used 7.9 vCPU-minutes."]}}